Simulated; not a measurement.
{"material": "amorphous SiO₂/largely crystalline HfO₂ with an oxide layer of 75% Po and 25% Ta", "family": "dipole layers between amorphous silica and largely crystalline hafnia", "design": {"dopant": "Po", "codopant": "Ta", "share": 25}, "added_cations_1e14_per_cm2": {"Po": 5.44, "Ta": 1.81}, "method": "Learned potentials made this structure. NEP89 quenched the two films, and PET-MAD relaxed them, and then, with every mass set to 25 u, melted the middle of the stack at 5000 K, held it at 3200 K for 4.5 ps, cooled it to 1400 K in 9 ps and then to 100 K, and relaxed it. r²SCAN at 500 eV (PAW, Γ point, dipole correction) then relaxed it for up to 12 steps, towards 0.12 eV/Å. Atoms tagged 0 stayed where the potentials put them, and those tagged 2 moved as one body. The undoped stacks' and crystalline oxides' values were calculated beforehand in the DFT code, with the same PAW files. A threshold shift is the vacuum step of a blank, which is the same stack with a layer of HfO₂, less this stack's.", "check_against_measurements": "This method missed its check: for six elements, differences between mean shifts were 0.32 V off, where 0.25 was allowed and predicting no change gives 0.44. That supports a large change's direction, and not its size. The other quantities are unchecked. No measured shift was compared for Po.", "limits": "There is no silicon channel, gate metal or fixed charge, and the layer was put at the interface by hand. The potentials have no explicit long-range electrostatics. PET-MAD's energies favour large dipoles more than r²SCAN's do, so it probably exaggerates differences between layers. The slab's free faces can set its gap. The melt's height is fixed by an assumed volume for each oxide, which the added thickness mostly repeats.", "note": "This is one small glass. Its step scatters from glass to glass by 0.6 to 1.2 V, depending on the layer, so only the mean of many is a prediction. A state's shares are as the DFT code divides it among the atoms, and another division would give other shares.", "zero_of_the_shifts": "The blank only adds HfO₂ to HfO₂, which should shift nothing, yet its vacuum step lies 0.26 ± 0.05 V from that of the stack with no layer, for an unknown cause. So the zero of these shifts is unsure by about that much, and those from the blank were mostly more negative than the measured ones.", "threshold_shift_of_all_cells_V": {"mean": -0.857, "standard_error": 0.063, "cells": 126, "mean_from_the_stack_with_no_layer": -0.587}, "r2SCAN": {"vacuum_step_hafnia_less_silica_eV": 0.013, "slab_gap_eV": 2.078, "highest_filled_state_shares": {"Si": 0.0, "O": 0.95, "Hf": 0.05, "Po": 0.0, "Ta": 0.0}, "lowest_empty_state_shares": {"Si": 0.05, "O": 0.46, "Hf": 0.0, "Po": 0.49, "Ta": 0.0}, "threshold_shift_V": -1.808, "largest_force_left_eV_per_angstrom": 0.514, "dopants": {"Po": {"effective_coordination_number": 4.07, "oxygen_bond_angstrom": 2.102, "share_of_its_oxygens_on_Si": 0.46, "share_of_its_oxygens_on_Hf": 0.46}, "Ta": {"effective_coordination_number": 5.27, "oxygen_bond_angstrom": 1.935, "share_of_its_oxygens_on_Si": 0.09, "share_of_its_oxygens_on_Hf": 0.82}}, "Si_O_Si_bridges": 41, "oxygens_on_one_Si": 14, "O_O_bonds": 0}, "structure_from_the_learned_potentials": {"cell_angstrom": [10.5, 10.5, 30.0], "elements": "Si O O Si O O Si O O O O O O O O O O O Si Si O Si O O O O Si Si O O Si O O Si Si O Si O Si Si O O O O Si Si O O O O O O O Si Si O O O Si Si Si O O Si O O O Si O O O Si O O O O Hf O O O O Hf O O O O Hf O O O O O O Hf O Hf O O Hf O O O O Hf Hf Hf Hf Hf O Hf Hf Hf Hf O Hf Hf Hf O Hf O O O O Hf O Hf O O O O O O O O O O Hf O O Hf O Hf O O O Po O Po O O Po O O O Ta O O O O O Po O Po O Ta O O O Po", "tags": "0010011010001101100100001001101110110010011110000110110111001001011101011112112111121122221212222122122211212111212211221112211122121222112221121111111111111111111111111", "positions_angstrom": [[9.808, 4.388, 6.288], [6.827, 3.411, 8.082], [7.444, 7.853, 14.125], [0.954, 9.727, 6.736], [6.502, 7.398, 5.74], [5.113, 6.62, 10.063], [2.96, 4.489, 9.442], [2.878, 5.903, 8.644], [8.708, 7.849, 9.993], [0.759, 0.532, 5.75], [5.803, 4.938, 6.292], [9.678, 7.114, 7.744], [5.934, 6.201, 12.588], [6.506, 9.288, 16.914], [9.866, 4.404, 7.903], [3.191, 8.384, 9.558], [0.288, 1.658, 11.665], [4.779, 7.23, 7.577], [6.358, 0.833, 6.724], [9.592, 2.78, 11.808], [8.28, 4.0, 5.894], [10.03, 7.358, 6.18], [0.396, 3.266, 5.795], [7.738, 0.859, 7.622], [5.997, 4.161, 10.664], [0.888, 8.255, 6.054], [6.811, 3.658, 6.486], [0.032, 0.165, 11.061], [4.124, 10.136, 11.248], [4.859, 0.7, 7.44], [10.403, 4.32, 9.413], [7.733, 5.807, 10.88], [10.142, 3.901, 12.833], [3.263, 0.778, 7.874], [5.772, 3.221, 9.371], [3.179, 4.843, 11.032], [3.914, 7.117, 8.92], [10.159, 9.804, 7.758], [7.62, 1.723, 13.863], [6.037, 6.415, 6.935], [4.265, 3.652, 8.901], [9.38, 7.278, 12.401], [5.639, 1.698, 9.997], [1.468, 3.829, 9.364], [6.111, 5.736, 11.015], [0.844, 1.93, 6.6], [7.196, 6.24, 8.094], [6.655, 10.052, 5.742], [10.175, 5.834, 5.614], [4.694, 0.259, 18.915], [10.314, 5.744, 10.245], [2.39, 1.992, 7.163], [1.418, 9.929, 10.692], [4.218, 1.162, 10.664], [7.415, 8.677, 6.137], [9.896, 9.861, 12.333], [9.442, 3.34, 10.288], [3.166, 1.086, 9.429], [9.21, 0.554, 8.269], [8.287, 7.394, 8.512], [4.821, 2.962, 14.734], [6.299, 2.237, 5.879], [8.869, 8.301, 5.492], [2.836, 9.119, 10.988], [10.222, 1.77, 7.8], [2.832, 2.027, 17.891], [8.519, 2.447, 15.037], [6.705, 6.354, 14.013], [7.6, 8.695, 7.779], [9.358, 0.352, 9.899], [2.43, 9.941, 7.404], [9.137, 6.581, 10.977], [2.677, 8.098, 12.2], [0.705, 2.901, 18.875], [6.207, 5.373, 20.842], [6.305, 8.941, 24.496], [4.439, 5.589, 16.552], [2.829, 6.811, 15.837], [2.807, 8.944, 24.498], [9.448, 9.382, 16.407], [9.747, 0.256, 20.93], [1.145, 6.1, 17.099], [2.656, 2.575, 20.673], [4.552, 6.538, 22.494], [2.676, 4.758, 17.229], [2.985, 5.37, 20.621], [4.55, 2.54, 24.07], [9.803, 6.502, 24.455], [1.054, 9.263, 22.685], [2.803, 3.689, 24.508], [0.138, 6.584, 15.378], [6.301, 1.248, 24.441], [4.576, 3.314, 19.121], [2.804, 10.378, 22.965], [1.046, 1.293, 22.485], [6.306, 10.379, 22.968], [4.549, 1.288, 22.484], [0.583, 0.219, 18.668], [9.805, 10.382, 22.971], [9.805, 8.946, 24.503], [9.692, 2.775, 20.693], [4.554, 9.261, 22.679], [8.054, 1.292, 22.489], [4.555, 7.794, 24.075], [9.682, 0.533, 17.396], [8.083, 1.462, 20.386], [1.051, 2.54, 24.075], [2.569, 3.852, 19.124], [6.298, 3.689, 24.498], [1.076, 6.884, 20.376], [8.195, 6.948, 20.39], [6.419, 4.152, 19.269], [8.056, 7.795, 24.075], [6.345, 7.941, 20.526], [6.302, 5.129, 22.974], [2.802, 5.13, 22.98], [4.626, 6.775, 20.287], [0.467, 1.55, 16.141], [1.054, 7.797, 24.08], [9.802, 1.25, 24.446], [5.167, 3.794, 16.079], [1.39, 7.627, 18.353], [6.417, 0.124, 20.809], [9.804, 5.132, 22.981], [8.057, 6.541, 22.493], [0.876, 1.396, 20.37], [0.912, 5.313, 19.07], [9.921, 7.887, 20.53], [8.054, 4.015, 22.688], [8.058, 9.263, 22.682], [2.845, 7.938, 20.54], [2.804, 6.502, 24.451], [5.183, 5.73, 18.405], [2.8, 1.247, 24.436], [1.053, 4.016, 22.693], [6.307, 6.499, 24.446], [6.346, 9.46, 19.054], [7.789, 5.15, 14.252], [4.549, 4.012, 22.683], [8.052, 2.543, 24.075], [9.801, 3.692, 24.507], [4.52, 1.645, 20.381], [6.378, 2.641, 20.639], [1.05, 6.543, 22.497], [7.987, 8.124, 18.668], [2.878, 9.388, 18.877], [2.702, 0.143, 20.738], [8.042, 9.062, 12.52], [8.026, 0.379, 18.634], [5.737, 6.444, 15.29], [2.581, 3.735, 12.602], [7.718, 0.091, 13.928], [2.638, 10.012, 16.52], [8.138, 3.006, 18.755], [9.692, 4.152, 19.259], [4.255, 4.12, 13.704], [3.716, 2.157, 11.803], [9.761, 5.349, 20.86], [9.987, 4.708, 17.156], [6.072, 2.16, 14.094], [7.96, 8.006, 16.613], [8.193, 2.175, 12.387], [9.544, 4.316, 14.915], [4.599, 8.203, 18.718], [2.337, 1.289, 16.334], [3.52, 1.986, 14.967], [1.827, 5.569, 13.465], [8.116, 5.458, 19.001], [1.741, 7.414, 14.104]]}, "structure_after_r2SCAN": {"cell_angstrom": [10.5, 10.5, 30.0], "elements": "Si O O Si O O Si O O O O O O O O O O O Si Si O Si O O O O Si Si O O Si O O Si Si O Si O Si Si O O O O Si Si O O O O O O O Si Si O O O Si Si Si O O Si O O O Si O O O Si O O O O Hf O O O O Hf O O O O Hf O O O O O O Hf O Hf O O Hf O O O O Hf Hf Hf Hf Hf O Hf Hf Hf Hf O Hf Hf Hf O Hf O O O O Hf O Hf O O O O O O O O O O Hf O O Hf O Hf O O O Po O Po O O Po O O O Ta O O O O O Po O Po O Ta O O O Po", "tags": "0010011010001101100100001001101110110010011110000110110111001001011101011112112111121122221212222122122211212111212211221112211122121222112221121111111111111111111111111", "positions_angstrom": [[9.808, 4.388, 6.288], [6.827, 3.411, 8.082], [7.257, 7.715, 13.804], [0.954, 9.727, 6.736], [6.502, 7.398, 5.74], [5.114, 6.606, 10.014], [2.963, 4.49, 9.445], [2.878, 5.903, 8.644], [8.712, 7.812, 9.991], [0.759, 0.532, 5.75], [5.803, 4.938, 6.292], [9.678, 7.114, 7.744], [5.584, 6.004, 12.536], [6.133, 9.129, 16.489], [9.866, 4.404, 7.903], [3.192, 8.373, 9.591], [0.242, 1.624, 11.654], [4.779, 7.23, 7.577], [6.358, 0.833, 6.724], [9.526, 2.731, 11.778], [8.28, 4.0, 5.894], [10.03, 7.358, 6.18], [0.396, 3.266, 5.795], [7.738, 0.859, 7.622], [6.102, 4.147, 10.593], [0.888, 8.255, 6.054], [6.811, 3.658, 6.486], [-0.033, 0.133, 11.077], [4.07, 10.171, 11.265], [4.859, 0.7, 7.44], [10.372, 4.263, 9.413], [7.642, 5.964, 11.116], [10.087, 3.872, 12.748], [3.263, 0.778, 7.874], [5.767, 3.194, 9.351], [3.256, 4.815, 11.012], [3.914, 7.117, 8.92], [10.159, 9.804, 7.758], [7.373, 1.592, 13.744], [6.037, 6.415, 6.935], [4.265, 3.652, 8.901], [9.538, 7.332, 12.355], [5.61, 1.687, 10.0], [1.459, 3.828, 9.412], [6.029, 5.699, 11.009], [0.844, 1.93, 6.6], [7.196, 6.24, 8.094], [6.655, 10.052, 5.742], [10.175, 5.834, 5.614], [4.314, 0.108, 18.473], [10.228, 5.672, 10.241], [2.39, 1.992, 7.163], [1.35, 9.897, 10.698], [4.171, 1.195, 10.682], [7.415, 8.677, 6.137], [9.736, 9.904, 12.344], [9.395, 3.261, 10.236], [3.142, 1.086, 9.424], [9.21, 0.554, 8.269], [8.287, 7.394, 8.512], [4.632, 2.837, 14.647], [6.299, 2.237, 5.879], [8.869, 8.301, 5.492], [2.8, 9.138, 11.006], [10.222, 1.77, 7.8], [2.424, 1.727, 17.628], [8.182, 2.081, 15.086], [6.47, 6.239, 13.869], [7.6, 8.695, 7.779], [9.305, 0.314, 9.894], [2.43, 9.941, 7.404], [9.135, 6.561, 11.015], [2.64, 8.183, 12.265], [0.329, 2.794, 18.46], [5.803, 5.192, 20.384], [5.91, 8.761, 24.051], [4.099, 5.405, 16.15], [2.481, 6.692, 15.451], [2.412, 8.764, 24.053], [9.026, 9.45, 15.896], [9.363, 0.083, 20.462], [0.838, 5.943, 16.747], [2.253, 2.422, 20.284], [4.157, 6.359, 22.049], [2.318, 4.555, 16.809], [2.592, 5.221, 20.22], [4.155, 2.361, 23.625], [9.409, 6.322, 24.01], [0.659, 9.083, 22.24], [2.409, 3.509, 24.063], [-0.188, 6.188, 14.98], [5.906, 1.068, 23.996], [4.159, 3.156, 18.716], [2.409, 10.198, 22.52], [0.651, 1.113, 22.04], [5.911, 10.199, 22.523], [4.155, 1.108, 22.039], [0.077, 0.189, 18.104], [9.41, 10.203, 22.526], [9.41, 8.766, 24.058], [9.297, 2.606, 20.277], [4.16, 9.081, 22.234], [7.659, 1.112, 22.044], [4.161, 7.615, 23.63], [9.205, 0.656, 16.839], [7.699, 1.277, 19.934], [0.656, 2.361, 23.63], [2.191, 3.71, 18.777], [5.904, 3.51, 24.053], [0.695, 6.751, 19.983], [7.798, 6.786, 19.971], [6.019, 3.987, 18.797], [7.662, 7.615, 23.63], [5.939, 7.77, 20.08], [5.907, 4.949, 22.529], [2.408, 4.95, 22.535], [4.228, 6.635, 19.874], [0.229, 1.577, 15.628], [0.66, 7.617, 23.635], [9.407, 1.07, 24.0], [5.074, 3.604, 16.002], [1.006, 7.52, 17.91], [6.045, -0.049, 20.357], [9.409, 4.952, 22.536], [7.662, 6.361, 22.048], [0.474, 1.22, 19.905], [0.554, 5.19, 18.68], [9.535, 7.718, 20.12], [7.66, 3.835, 22.243], [7.663, 9.084, 22.238], [2.446, 7.809, 20.102], [2.409, 6.322, 24.006], [4.724, 5.592, 18.012], [2.405, 1.068, 23.991], [0.658, 3.836, 22.248], [5.912, 6.319, 24.0], [5.928, 9.305, 18.627], [7.538, 5.035, 14.119], [4.154, 3.832, 22.238], [7.657, 2.363, 23.63], [9.406, 3.512, 24.062], [4.118, 1.484, 19.94], [5.998, 2.469, 20.143], [0.655, 6.364, 22.052], [7.673, 8.059, 18.31], [2.475, 9.26, 18.431], [2.282, -0.024, 20.255], [7.924, 9.002, 12.333], [7.633, 0.276, 18.14], [5.557, 6.402, 15.172], [2.433, 3.786, 12.527], [7.286, -0.047, 13.614], [2.207, 9.807, 16.069], [7.791, 2.859, 18.286], [9.299, 3.998, 18.889], [3.92, 4.157, 13.888], [3.666, 2.229, 11.773], [9.356, 5.195, 20.436], [9.613, 4.578, 16.848], [5.847, 2.167, 13.814], [7.686, 7.967, 16.302], [8.134, 2.122, 12.368], [9.237, 4.147, 14.838], [4.182, 8.075, 18.285], [2.021, 1.113, 15.991], [3.367, 1.822, 14.775], [1.656, 5.68, 12.927], [7.715, 5.328, 18.563], [1.364, 7.382, 13.812]]}, "run_times": ["melt and quench of 2 cells with the learned potential PET-MAD, 64 runs (169 atoms): 2,143 to 4,948 s each on 4 vCPUs (AMD EPYC, Intel Xeon).", "r²SCAN relaxation, 128 runs (169 atoms): 543 to 2,041 s each on 16 vCPUs (AMD EPYC, Intel Xeon).", "HSE06 single point, 4 runs (169 atoms): 779 to 1,603 s each on 16 vCPUs (AMD EPYC)."]}